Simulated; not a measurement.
{"material": "amorphous La₀.₈Mg₀.₂O₁.₄ on GaN", "family": "amorphous insulators on GaN and silicon carbide", "design": {"channel": "GaN", "host": "La", "guest": "Mg", "share": 0.2, "nitrogen": 0}, "what": "one periodic stack of amorphous La₀.₈Mg₀.₂O₁.₄ and GaN(0001), with two interfaces", "formula": "Ga120La32Mg8H18N120O65", "method": "Quenched from the melt with the learned potential PET-MAD, and partly relaxed in r²SCAN with the channel's inner planes held. The barriers use this stack's line-up, HSE06 edges for the channel, and dielectric-dependent PBE0 edges for the vibrating glass. The channel is two mirrored halves, whose backs are capped with hydrogen and face each other across a gap.", "check_against_measurements": {"summary": "Barriers for holes were compared with 18 photoemission values from three groups, mostly of simple oxides on GaN. A change of insulator within one group's values was 0.63 eV off, against 1.03 eV for predicting no change, but among the metal oxides alone it was hardly better than predicting no change. Barriers for electrons failed the same check (1.6 eV off, no better than no change), and oxynitrides, the interface's own dipole and the other properties are unchecked.", "properties": {"barrier for holes": {"bar": "missed, with an error in a change of 0.63 eV, where 0.5 was allowed and predicting no change gives 1.03", "least_change_taken_as_resolved": "0.65 eV"}}, "failed": {"barrier for electrons": "an error in a change of 1.63 eV, against a bar of 0.50 and 1.60 for predicting no change"}}, "known_limit": "Against 12 measured cases on GaN and SiC, ten of this method's conduction edges were within about 0.8 eV, as often high as low. MgO's was about 3 eV too low, and that of an oxide of Al and Ti 1.5 eV too high. So a change in the barrier for electrons between insulators was no better than predicting none.", "caveats": ["By our own rule, a cell is partly crystallised if its cations' strongest Bragg peak is over half a perfect crystal's. Glassy ones have 0.15 to 0.4 of it, and some lie between.", "The hybrid's gaps of these glasses can miss those of real films by about 2 eV either way. Silica's is 9.9 eV against a measured 8.9 (Afanas'ev and Stesmans, 2000), and MgO's barriers on GaN are 2.3 eV for holes and 0.1 for electrons, against a measured 1.2 and 2.8 (Supardan and colleagues, 2019)."], "against_photoemission": "This very pair wasn't compared. In the check's La₂O₃ on GaN, the barrier for holes is 0.97 eV below one group's measured value. This design may miss by another amount.", "quench_ps": 13.8, "partly_crystallised": false, "strongest_bragg_peak_of_the_cations": 0.34, "barriers_ev": {"electrons": 1.697, "holes": 0.341}, "r2scan_gap_at_one_k_point_ev": 2.006, "largest_force_left_ev_angstrom": 0.258, "structure_from_learned_potential": {"lattice_angstrom": [[9.567, 5.524, 0.0], [-9.567, 5.524, 0.0], [0.0, 0.0, 46.744]], "sites_fractional": [["Ga", 0.0044, 0.5017, 0.5915], ["Ga", 0.1709, 0.8389, 0.6036], ["Ga", 0.9971, 0.0008, 0.602], ["Ga", 0.1669, 0.3303, 0.6025], ["Ga", 0.3329, 0.667, 0.6011], ["Ga", 0.3333, 0.1646, 0.6016], ["Ga", 0.4904, 0.4921, 0.5987], ["Ga", 0.6629, 0.8211, 0.6007], ["Ga", 0.5078, 0.0022, 0.598], ["Ga", 0.6696, 0.3398, 0.6004], ["Ga", 0.8479, 0.6708, 0.5997], ["Ga", 0.8336, 0.176, 0.5999], ["N", 0.1688, 0.6723, 0.5869], ["N", 0.3364, 0.9997, 0.587], ["N", 0.1666, 0.1653, 0.5876], ["N", 0.3276, 0.4992, 0.5864], ["N", 0.5009, 0.8297, 0.5866], ["N", 0.499, 0.33, 0.5863], ["N", 0.6697, 0.6581, 0.5872], ["N", 0.8282, 0.0002, 0.5883], ["N", 0.6697, 0.1747, 0.5854], ["N", 0.8363, 0.5, 0.5854], ["N", 0.0069, 0.8404, 0.587], ["N", 0.0051, 0.3344, 0.586], ["Ga", 0.1697, 0.6705, 0.5441], ["Ga", 0.3332, 0.0002, 0.5452], ["Ga", 0.1669, 0.1663, 0.5455], ["Ga", 0.3319, 0.4996, 0.5448], ["Ga", 0.5004, 0.8326, 0.5447], ["Ga", 0.4993, 0.332, 0.5447], ["Ga", 0.667, 0.6655, 0.5449], ["Ga", 0.8327, 0.9996, 0.5455], ["Ga", 0.6671, 0.168, 0.5441], ["Ga", 0.8313, 0.4996, 0.5433], ["Ga", 0.0018, 0.8351, 0.5451], ["Ga", 0.001, 0.3312, 0.5436], ["N", 0.0, 0.5, 0.531], ["N", 0.1667, 0.8333, 0.531], ["N", 0.0, 0.0, 0.531], ["N", 0.1667, 0.3333, 0.531], ["N", 0.3333, 0.6667, 0.531], ["N", 0.3333, 0.1667, 0.531], ["N", 0.5, 0.5, 0.531], ["N", 0.6667, 0.8333, 0.531], ["N", 0.5, 0.0, 0.531], ["N", 0.6667, 0.3333, 0.531], ["N", 0.8333, 0.6667, 0.531], ["N", 0.8333, 0.1667, 0.531], ["Ga", 0.0, 0.5, 0.4891], ["Ga", 0.1667, 0.8333, 0.4891], ["Ga", 0.0, 0.0, 0.4891], ["Ga", 0.1667, 0.3333, 0.4891], ["Ga", 0.3333, 0.6667, 0.4891], ["Ga", 0.3333, 0.1667, 0.4891], ["Ga", 0.5, 0.5, 0.4891], ["Ga", 0.6667, 0.8333, 0.4891], ["Ga", 0.5, 0.0, 0.4891], ["Ga", 0.6667, 0.3333, 0.4891], ["Ga", 0.8333, 0.6667, 0.4891], ["Ga", 0.8333, 0.1667, 0.4891], ["N", 0.1667, 0.6667, 0.4754], ["N", 0.3333, 1.0, 0.4754], ["N", 0.1667, 0.1667, 0.4754], ["N", 0.3333, 0.5, 0.4754], ["N", 0.5, 0.8333, 0.4754], ["N", 0.5, 0.3333, 0.4754], ["N", 0.6667, 0.6667, 0.4754], ["N", 0.8333, 1.0, 0.4754], ["N", 0.6667, 0.1667, 0.4754], ["N", 0.8333, 0.5, 0.4754], ["N", 0.0, 0.8333, 0.4754], ["N", 1.0, 0.3333, 0.4754], ["Ga", 0.1667, 0.6667, 0.4336], ["Ga", 0.3333, 1.0, 0.4336], ["Ga", 0.1667, 0.1667, 0.4336], ["Ga", 0.3333, 0.5, 0.4336], ["Ga", 0.5, 0.8333, 0.4336], ["Ga", 0.5, 0.3333, 0.4336], ["Ga", 0.6667, 0.6667, 0.4336], ["Ga", 0.8333, 1.0, 0.4336], ["Ga", 0.6667, 0.1667, 0.4336], ["Ga", 0.8333, 0.5, 0.4336], ["Ga", 0.0, 0.8333, 0.4336], ["Ga", 1.0, 0.3333, 0.4336], ["N", 0.0, 0.5, 0.4199], ["N", 0.1667, 0.8333, 0.4199], ["N", 0.0, 0.0, 0.4199], ["N", 0.1667, 0.3333, 0.4199], ["N", 0.3333, 0.6667, 0.4199], ["N", 0.3333, 0.1667, 0.4199], ["N", 0.5, 0.5, 0.4199], ["N", 0.6667, 0.8333, 0.4199], ["N", 0.5, 0.0, 0.4199], ["N", 0.6667, 0.3333, 0.4199], ["N", 0.8333, 0.6667, 0.4199], ["N", 0.8333, 0.1667, 0.4199], ["Ga", 0.0, 0.5, 0.378], ["Ga", 0.1667, 0.8333, 0.378], ["Ga", 0.0, 0.0, 0.378], ["Ga", 0.1667, 0.3333, 0.378], ["Ga", 0.3333, 0.6667, 0.378], ["Ga", 0.3333, 0.1667, 0.378], ["Ga", 0.5, 0.5, 0.378], ["Ga", 0.6667, 0.8333, 0.378], ["Ga", 0.5, 0.0, 0.378], ["Ga", 0.6667, 0.3333, 0.378], ["Ga", 0.8333, 0.6667, 0.378], ["Ga", 0.8333, 0.1667, 0.378], ["N", 0.1667, 0.6667, 0.3643], ["N", 0.3333, 1.0, 0.3643], ["N", 0.1667, 0.1667, 0.3643], ["N", 0.3333, 0.5, 0.3643], ["N", 0.5, 0.8333, 0.3643], ["N", 0.5, 0.3333, 0.3643], ["N", 0.6667, 0.6667, 0.3643], ["N", 0.8333, 1.0, 0.3643], ["N", 0.6667, 0.1667, 0.3643], ["N", 0.8333, 0.5, 0.3643], ["N", 0.0, 0.8333, 0.3643], ["N", 1.0, 0.3333, 0.3643], ["H", 0.3333, 1.0, 0.3425], ["H", 0.1667, 0.1667, 0.3425], ["H", 0.3333, 0.5, 0.3425], ["H", 0.5, 0.8333, 0.3425], ["H", 0.6667, 0.6667, 0.3425], ["H", 0.6667, 0.1667, 0.3425], ["H", 0.8333, 0.5, 0.3425], ["H", 0.0, 0.8333, 0.3425], ["H", 1.0, 0.3333, 0.3425], ["Ga", 0.0006, 0.5023, 0.0089], ["Ga", 0.1683, 0.8349, 0.0002], ["Ga", 0.9934, 0.9908, 0.0004], ["Ga", 0.1692, 0.335, 0.0111], ["Ga", 0.3336, 0.6652, 0.9965], ["Ga", 0.33, 0.1661, 0.9985], ["Ga", 0.5013, 0.4978, 0.0022], ["Ga", 0.6636, 0.8275, 0.9981], ["Ga", 0.4981, 0.9968, 0.9976], ["Ga", 0.6642, 0.3264, 0.0009], ["Ga", 0.8366, 0.667, 0.9997], ["Ga", 0.8334, 0.1616, 0.9983], ["N", 0.17, 0.6664, 0.014], ["N", 0.3345, 0.0024, 0.0133], ["N", 0.1622, 0.1634, 0.0143], ["N", 0.3351, 0.5033, 0.0145], ["N", 0.4967, 0.8297, 0.0125], ["N", 0.4981, 0.328, 0.0144], ["N", 0.6699, 0.6659, 0.0141], ["N", 0.8296, 0.9961, 0.0134], ["N", 0.6677, 0.1614, 0.0128], ["N", 0.8308, 0.4962, 0.0146], ["N", 0.0007, 0.8301, 0.0145], ["N", 0.9985, 0.3324, 0.0145], ["Ga", 0.1704, 0.6697, 0.0563], ["Ga", 0.3347, 0.0009, 0.0549], ["Ga", 0.1665, 0.1625, 0.0567], ["Ga", 0.3371, 0.5045, 0.0569], ["Ga", 0.5004, 0.8337, 0.0544], ["Ga", 0.4993, 0.3319, 0.0557], ["Ga", 0.6681, 0.6682, 0.0555], ["Ga", 0.8321, 0.9987, 0.055], ["Ga", 0.666, 0.1648, 0.0549], ["Ga", 0.8304, 0.5, 0.0567], ["Ga", 0.0001, 0.8325, 0.0558], ["Ga", 0.9969, 0.3311, 0.0578], ["N", 0.0, 0.5, 0.0693], ["N", 0.1667, 0.8333, 0.0693], ["N", 0.0, 0.0, 0.0693], ["N", 0.1667, 0.3333, 0.0693], ["N", 0.3333, 0.6667, 0.0693], ["N", 0.3333, 0.1667, 0.0693], ["N", 0.5, 0.5, 0.0693], ["N", 0.6667, 0.8333, 0.0693], ["N", 0.5, 0.0, 0.0693], ["N", 0.6667, 0.3333, 0.0693], ["N", 0.8333, 0.6667, 0.0693], ["N", 0.8333, 0.1667, 0.0693], ["Ga", 0.0, 0.5, 0.1111], ["Ga", 0.1667, 0.8333, 0.1111], ["Ga", 0.0, 0.0, 0.1111], ["Ga", 0.1667, 0.3333, 0.1111], ["Ga", 0.3333, 0.6667, 0.1111], ["Ga", 0.3333, 0.1667, 0.1111], ["Ga", 0.5, 0.5, 0.1111], ["Ga", 0.6667, 0.8333, 0.1111], ["Ga", 0.5, 0.0, 0.1111], ["Ga", 0.6667, 0.3333, 0.1111], ["Ga", 0.8333, 0.6667, 0.1111], ["Ga", 0.8333, 0.1667, 0.1111], ["N", 0.1667, 0.6667, 0.1248], ["N", 0.3333, 1.0, 0.1248], ["N", 0.1667, 0.1667, 0.1248], ["N", 0.3333, 0.5, 0.1248], ["N", 0.5, 0.8333, 0.1248], ["N", 0.5, 0.3333, 0.1248], ["N", 0.6667, 0.6667, 0.1248], ["N", 0.8333, 1.0, 0.1248], ["N", 0.6667, 0.1667, 0.1248], ["N", 0.8333, 0.5, 0.1248], ["N", 0.0, 0.8333, 0.1248], ["N", 1.0, 0.3333, 0.1248], ["Ga", 0.1667, 0.6667, 0.1667], ["Ga", 0.3333, 1.0, 0.1667], ["Ga", 0.1667, 0.1667, 0.1667], ["Ga", 0.3333, 0.5, 0.1667], ["Ga", 0.5, 0.8333, 0.1667], ["Ga", 0.5, 0.3333, 0.1667], ["Ga", 0.6667, 0.6667, 0.1667], ["Ga", 0.8333, 1.0, 0.1667], ["Ga", 0.6667, 0.1667, 0.1667], ["Ga", 0.8333, 0.5, 0.1667], ["Ga", 0.0, 0.8333, 0.1667], ["Ga", 1.0, 0.3333, 0.1667], ["N", 0.0, 0.5, 0.1804], ["N", 0.1667, 0.8333, 0.1804], ["N", 0.0, 0.0, 0.1804], ["N", 0.1667, 0.3333, 0.1804], ["N", 0.3333, 0.6667, 0.1804], ["N", 0.3333, 0.1667, 0.1804], ["N", 0.5, 0.5, 0.1804], ["N", 0.6667, 0.8333, 0.1804], ["N", 0.5, 0.0, 0.1804], ["N", 0.6667, 0.3333, 0.1804], ["N", 0.8333, 0.6667, 0.1804], ["N", 0.8333, 0.1667, 0.1804], ["Ga", 0.0, 0.5, 0.2222], ["Ga", 0.1667, 0.8333, 0.2222], ["Ga", 0.0, 0.0, 0.2222], ["Ga", 0.1667, 0.3333, 0.2222], ["Ga", 0.3333, 0.6667, 0.2222], ["Ga", 0.3333, 0.1667, 0.2222], ["Ga", 0.5, 0.5, 0.2222], ["Ga", 0.6667, 0.8333, 0.2222], ["Ga", 0.5, 0.0, 0.2222], ["Ga", 0.6667, 0.3333, 0.2222], ["Ga", 0.8333, 0.6667, 0.2222], ["Ga", 0.8333, 0.1667, 0.2222], ["N", 0.1667, 0.6667, 0.2359], ["N", 0.3333, 1.0, 0.2359], ["N", 0.1667, 0.1667, 0.2359], ["N", 0.3333, 0.5, 0.2359], ["N", 0.5, 0.8333, 0.2359], ["N", 0.5, 0.3333, 0.2359], ["N", 0.6667, 0.6667, 0.2359], ["N", 0.8333, 1.0, 0.2359], ["N", 0.6667, 0.1667, 0.2359], ["N", 0.8333, 0.5, 0.2359], ["N", 0.0, 0.8333, 0.2359], ["N", 1.0, 0.3333, 0.2359], ["H", 0.3333, 1.0, 0.2578], ["H", 0.1667, 0.1667, 0.2578], ["H", 0.3333, 0.5, 0.2578], ["H", 0.5, 0.8333, 0.2578], ["H", 0.6667, 0.6667, 0.2578], ["H", 0.6667, 0.1667, 0.2578], ["H", 0.8333, 0.5, 0.2578], ["H", 0.0, 0.8333, 0.2578], ["H", 1.0, 0.3333, 0.2578], ["O", 0.3433, 0.1257, 0.8183], ["La", 0.8412, 0.3556, 0.6758], ["O", 0.5031, 0.6405, 0.7601], ["O", 0.1717, 0.8236, 0.9619], ["La", 0.3116, 0.4965, 0.6693], ["O", 0.4568, 0.4691, 0.6377], ["La", 0.1606, 0.1356, 0.6706], ["La", 0.8912, 0.8622, 0.8531], ["O", 0.579, 0.389, 0.7652], ["O", 0.041, 0.7631, 0.8416], ["O", 0.1158, 0.0499, 0.8599], ["La", 0.5504, 0.3245, 0.7169], ["O", 0.9976, 0.9888, 0.9617], ["O", 0.5163, 0.0183, 0.8415], ["O", 0.338, 0.4759, 0.8858], ["O", 0.1877, 0.8444, 0.6428], ["La", 0.4766, 0.173, 0.9311], ["La", 0.0275, 0.2239, 0.8692], ["La", 0.6452, 0.0642, 0.7303], ["La", 0.5541, 0.8418, 0.8517], ["O", 0.3407, 0.158, 0.6415], ["O", 0.8464, 0.6468, 0.9609], ["O", 0.1027, 0.7719, 0.7638], ["O", 0.5807, 0.8702, 0.6977], ["La", 0.7444, 0.9762, 0.9244], ["O", 0.853, 0.1667, 0.698], ["La", 0.001, 0.318, 0.7345], ["La", 0.2715, 0.9489, 0.8569], ["O", 0.7051, 0.1859, 0.9043], ["O", 0.737, 0.9376, 0.7527], ["La", 0.8671, 0.3743, 0.9283], ["Mg", 0.0132, 0.7708, 0.7995], ["O", 0.5558, 0.1495, 0.6898], ["La", 0.6682, 0.5843, 0.6574], ["La", 0.1061, 0.9934, 0.7467], ["O", 0.0114, 0.9485, 0.8004], ["O", 0.8432, 0.2165, 0.6385], ["O", 0.0511, 0.4449, 0.8527], ["O", 0.7655, 0.1874, 0.7789], ["O", 0.5002, 0.4944, 0.964], ["Mg", 0.5193, 0.1782, 0.6507], ["Mg", 0.7519, 0.5993, 0.8924], ["O", 0.0686, 0.3828, 0.9155], ["O", 0.8063, 0.7111, 0.7575], ["La", 0.3317, 0.3954, 0.7481], ["O", 0.6723, 0.3341, 0.9615], ["O", 0.6502, 0.3164, 0.8401], ["Mg", 0.6643, 0.4988, 0.9495], ["Mg", 0.5711, 0.8257, 0.7768], ["O", 0.3153, 0.7011, 0.8448], ["La", 0.2272, 0.4932, 0.8153], ["O", 0.0337, 0.5372, 0.7071], ["O", 0.4635, 0.9162, 0.7666], ["O", 0.8052, 0.7899, 0.9022], ["Mg", 0.166, 0.117, 0.8191], ["La", 0.7747, 0.0057, 0.66], ["Mg", 0.6063, 0.1715, 0.8684], ["O", 0.1843, 0.4979, 0.7649], ["La", 0.6447, 0.5885, 0.7968], ["O", 0.2345, 0.8276, 0.9044], ["La", 0.0301, 0.7476, 0.68], ["O", 0.7812, 0.5776, 0.7005], ["O", 0.5449, 0.0253, 0.6366], ["O", 0.657, 0.7854, 0.6399], ["O", 0.3179, 0.6671, 0.6404], ["O", 0.1866, 0.3413, 0.7068], ["La", 0.6791, 0.7379, 0.7236], ["Mg", 0.3286, 0.8261, 0.9411], ["O", 0.3187, 0.1825, 0.7324], ["O", 0.4877, 0.9966, 0.9582], ["O", 0.2467, 0.8457, 0.7056], ["O", 0.8781, 0.1886, 0.9601], ["La", 0.4802, 0.6154, 0.9263], ["O", 0.9795, 0.0019, 0.6415], ["O", 0.1562, 0.3147, 0.642], ["O", 0.4315, 0.1611, 0.8834], ["O", 0.9114, 0.5684, 0.8988], ["O", 0.6718, 0.3616, 0.6408], ["O", 0.5193, 0.8171, 0.9024], ["O", 0.0119, 0.9334, 0.7016], ["La", 0.0149, 0.825, 0.93], ["O", 0.8826, 0.6603, 0.6383], ["O", 0.0705, 0.1799, 0.76], ["O", 0.6671, 0.8164, 0.8113], ["La", 0.8732, 0.0692, 0.7945], ["O", 0.4166, 0.4614, 0.818], ["La", 0.8792, 0.509, 0.8438], ["La", 0.8731, 0.5514, 0.7479], ["La", 0.111, 0.2204, 0.9441], ["O", 0.6543, 0.8158, 0.9593], ["O", 0.7654, 0.3263, 0.7262], ["La", 0.1984, 0.6002, 0.8873], ["O", 0.3244, 0.6554, 0.9572], ["O", 0.3082, 0.1796, 0.9598], ["O", 0.098, 0.2489, 0.8214], ["O", 0.7065, 0.5964, 0.8519], ["O", 0.4899, 0.505, 0.7036], ["O", 0.864, 0.5704, 0.7985], ["O", 0.8207, 0.0324, 0.8534], ["La", 0.2648, 0.7335, 0.7442], ["La", 0.3931, 0.8678, 0.6682], ["O", 0.5902, 0.4522, 0.9108], ["La", 0.5534, 0.1736, 0.7993], ["La", 0.4654, 0.3778, 0.8611], ["O", 0.9884, 0.089, 0.9102]]}, "structure_after_r2scan": {"lattice_angstrom": [[9.567, 5.524, 0.0], [-9.567, 5.524, 0.0], [0.0, 0.0, 46.744]], "sites_fractional": [["Ga", 0.0041, 0.5017, 0.5924], ["Ga", 0.1726, 0.8399, 0.603], ["Ga", 0.0007, 0.0011, 0.6012], ["Ga", 0.1665, 0.329, 0.6027], ["Ga", 0.3341, 0.6674, 0.6003], ["Ga", 0.3338, 0.1654, 0.6], ["Ga", 0.4901, 0.4924, 0.5992], ["Ga", 0.6665, 0.8298, 0.6018], ["Ga", 0.5062, 0.0048, 0.5975], ["Ga", 0.6695, 0.3402, 0.5997], ["Ga", 0.8488, 0.6707, 0.5999], ["Ga", 0.8323, 0.1737, 0.6013], ["N", 0.1689, 0.6717, 0.5865], ["N", 0.3355, 0.0004, 0.5858], ["N", 0.1677, 0.1669, 0.5867], ["N", 0.3275, 0.4983, 0.5862], ["N", 0.5024, 0.8325, 0.5865], ["N", 0.4998, 0.3323, 0.5857], ["N", 0.6702, 0.662, 0.5882], ["N", 0.8318, 0.0026, 0.5879], ["N", 0.6716, 0.1757, 0.5852], ["N", 0.837, 0.5011, 0.585], ["N", 0.0074, 0.8388, 0.5865], ["N", 0.0042, 0.334, 0.5865], ["Ga", 0.1692, 0.6701, 0.5443], ["Ga", 0.3329, 0.0001, 0.5448], ["Ga", 0.1669, 0.1667, 0.5453], ["Ga", 0.3318, 0.4993, 0.5449], ["Ga", 0.5009, 0.8331, 0.5449], ["Ga", 0.4995, 0.3326, 0.5446], ["Ga", 0.6671, 0.6662, 0.5457], ["Ga", 0.833, 0.0, 0.5458], ["Ga", 0.6678, 0.1683, 0.5444], ["Ga", 0.8318, 0.4999, 0.5435], ["Ga", 0.0019, 0.8349, 0.5451], ["Ga", 0.0008, 0.3311, 0.5444], ["N", 0.0, 0.5, 0.531], ["N", 0.1667, 0.8333, 0.531], ["N", 0.0, 0.0, 0.531], ["N", 0.1667, 0.3333, 0.531], ["N", 0.3333, 0.6667, 0.531], ["N", 0.3333, 0.1667, 0.531], ["N", 0.5, 0.5, 0.531], ["N", 0.6667, 0.8333, 0.531], ["N", 0.5, 0.0, 0.531], ["N", 0.6667, 0.3333, 0.531], ["N", 0.8333, 0.6667, 0.531], ["N", 0.8333, 0.1667, 0.531], ["Ga", 0.0, 0.5, 0.4891], ["Ga", 0.1667, 0.8333, 0.4891], ["Ga", 0.0, 0.0, 0.4891], ["Ga", 0.1667, 0.3333, 0.4891], ["Ga", 0.3333, 0.6667, 0.4891], ["Ga", 0.3333, 0.1667, 0.4891], ["Ga", 0.5, 0.5, 0.4891], ["Ga", 0.6667, 0.8333, 0.4891], ["Ga", 0.5, 0.0, 0.4891], ["Ga", 0.6667, 0.3333, 0.4891], ["Ga", 0.8333, 0.6667, 0.4891], ["Ga", 0.8333, 0.1667, 0.4891], ["N", 0.1667, 0.6667, 0.4754], ["N", 0.3333, 1.0, 0.4754], ["N", 0.1667, 0.1667, 0.4754], ["N", 0.3333, 0.5, 0.4754], ["N", 0.5, 0.8333, 0.4754], ["N", 0.5, 0.3333, 0.4754], ["N", 0.6667, 0.6667, 0.4754], ["N", 0.8333, 1.0, 0.4754], ["N", 0.6667, 0.1667, 0.4754], ["N", 0.8333, 0.5, 0.4754], ["N", 0.0, 0.8333, 0.4754], ["N", 1.0, 0.3333, 0.4754], ["Ga", 0.1667, 0.6667, 0.4336], ["Ga", 0.3333, 1.0, 0.4336], ["Ga", 0.1667, 0.1667, 0.4336], ["Ga", 0.3333, 0.5, 0.4336], ["Ga", 0.5, 0.8333, 0.4336], ["Ga", 0.5, 0.3333, 0.4336], ["Ga", 0.6667, 0.6667, 0.4336], ["Ga", 0.8333, 1.0, 0.4336], ["Ga", 0.6667, 0.1667, 0.4336], ["Ga", 0.8333, 0.5, 0.4336], ["Ga", 0.0, 0.8333, 0.4336], ["Ga", 1.0, 0.3333, 0.4336], ["N", 0.0, 0.5, 0.4199], ["N", 0.1667, 0.8333, 0.4199], ["N", 0.0, 0.0, 0.4199], ["N", 0.1667, 0.3333, 0.4199], ["N", 0.3333, 0.6667, 0.4199], ["N", 0.3333, 0.1667, 0.4199], ["N", 0.5, 0.5, 0.4199], ["N", 0.6667, 0.8333, 0.4199], ["N", 0.5, 0.0, 0.4199], ["N", 0.6667, 0.3333, 0.4199], ["N", 0.8333, 0.6667, 0.4199], ["N", 0.8333, 0.1667, 0.4199], ["Ga", 0.0, 0.5, 0.378], ["Ga", 0.1667, 0.8333, 0.378], ["Ga", 0.0, 0.0, 0.378], ["Ga", 0.1667, 0.3333, 0.378], ["Ga", 0.3333, 0.6667, 0.378], ["Ga", 0.3333, 0.1667, 0.378], ["Ga", 0.5, 0.5, 0.378], ["Ga", 0.6667, 0.8333, 0.378], ["Ga", 0.5, 0.0, 0.378], ["Ga", 0.6667, 0.3333, 0.378], ["Ga", 0.8333, 0.6667, 0.378], ["Ga", 0.8333, 0.1667, 0.378], ["N", 0.1667, 0.6667, 0.3643], ["N", 0.3333, 1.0, 0.3643], ["N", 0.1667, 0.1667, 0.3643], ["N", 0.3333, 0.5, 0.3643], ["N", 0.5, 0.8333, 0.3643], ["N", 0.5, 0.3333, 0.3643], ["N", 0.6667, 0.6667, 0.3643], ["N", 0.8333, 1.0, 0.3643], ["N", 0.6667, 0.1667, 0.3643], ["N", 0.8333, 0.5, 0.3643], ["N", 0.0, 0.8333, 0.3643], ["N", 1.0, 0.3333, 0.3643], ["H", 0.3333, 1.0, 0.3425], ["H", 0.1667, 0.1667, 0.3425], ["H", 0.3333, 0.5, 0.3425], ["H", 0.5, 0.8333, 0.3425], ["H", 0.6667, 0.6667, 0.3425], ["H", 0.6667, 0.1667, 0.3425], ["H", 0.8333, 0.5, 0.3425], ["H", 0.0, 0.8333, 0.3425], ["H", 1.0, 0.3333, 0.3425], ["Ga", 0.0002, 0.5039, 0.0083], ["Ga", 0.1644, 0.8348, 0.0011], ["Ga", 0.9915, 0.9958, 0.0002], ["Ga", 0.1683, 0.3359, 0.0115], ["Ga", 0.3324, 0.6671, 0.9972], ["Ga", 0.3295, 0.1648, 0.9972], ["Ga", 0.498, 0.4984, 0.0011], ["Ga", 0.6637, 0.8299, 0.9977], ["Ga", 0.498, 0.998, 0.9985], ["Ga", 0.6616, 0.328, 0.9994], ["Ga", 0.8359, 0.669, 0.9973], ["Ga", 0.8333, 0.1654, 0.9977], ["N", 0.169, 0.6677, 0.0146], ["N", 0.3329, 0.0023, 0.0136], ["N", 0.1635, 0.1651, 0.0142], ["N", 0.3339, 0.5049, 0.0148], ["N", 0.497, 0.8307, 0.0129], ["N", 0.496, 0.3289, 0.0138], ["N", 0.6681, 0.666, 0.0133], ["N", 0.8276, 0.9994, 0.0136], ["N", 0.6675, 0.165, 0.0126], ["N", 0.8299, 0.4978, 0.0137], ["N", 0.9967, 0.8326, 0.0141], ["N", 0.9982, 0.3341, 0.0149], ["Ga", 0.1699, 0.6693, 0.0563], ["Ga", 0.3345, 0.0011, 0.0549], ["Ga", 0.1668, 0.1624, 0.0563], ["Ga", 0.3374, 0.5048, 0.0567], ["Ga", 0.5006, 0.8338, 0.0544], ["Ga", 0.499, 0.3319, 0.055], ["Ga", 0.6681, 0.6682, 0.0547], ["Ga", 0.8315, 0.9991, 0.0548], ["Ga", 0.6661, 0.1657, 0.0545], ["Ga", 0.8298, 0.5002, 0.0559], ["Ga", 0.9988, 0.8325, 0.0553], ["Ga", 0.9965, 0.3315, 0.0575], ["N", 0.0, 0.5, 0.0693], ["N", 0.1667, 0.8333, 0.0693], ["N", 0.0, 0.0, 0.0693], ["N", 0.1667, 0.3333, 0.0693], ["N", 0.3333, 0.6667, 0.0693], ["N", 0.3333, 0.1667, 0.0693], ["N", 0.5, 0.5, 0.0693], ["N", 0.6667, 0.8333, 0.0693], ["N", 0.5, 0.0, 0.0693], ["N", 0.6667, 0.3333, 0.0693], ["N", 0.8333, 0.6667, 0.0693], ["N", 0.8333, 0.1667, 0.0693], ["Ga", 0.0, 0.5, 0.1111], ["Ga", 0.1667, 0.8333, 0.1111], ["Ga", 0.0, 0.0, 0.1111], ["Ga", 0.1667, 0.3333, 0.1111], ["Ga", 0.3333, 0.6667, 0.1111], ["Ga", 0.3333, 0.1667, 0.1111], ["Ga", 0.5, 0.5, 0.1111], ["Ga", 0.6667, 0.8333, 0.1111], ["Ga", 0.5, 0.0, 0.1111], ["Ga", 0.6667, 0.3333, 0.1111], ["Ga", 0.8333, 0.6667, 0.1111], ["Ga", 0.8333, 0.1667, 0.1111], ["N", 0.1667, 0.6667, 0.1248], ["N", 0.3333, 1.0, 0.1248], ["N", 0.1667, 0.1667, 0.1248], ["N", 0.3333, 0.5, 0.1248], ["N", 0.5, 0.8333, 0.1248], ["N", 0.5, 0.3333, 0.1248], ["N", 0.6667, 0.6667, 0.1248], ["N", 0.8333, 1.0, 0.1248], ["N", 0.6667, 0.1667, 0.1248], ["N", 0.8333, 0.5, 0.1248], ["N", 0.0, 0.8333, 0.1248], ["N", 1.0, 0.3333, 0.1248], ["Ga", 0.1667, 0.6667, 0.1667], ["Ga", 0.3333, 1.0, 0.1667], ["Ga", 0.1667, 0.1667, 0.1667], ["Ga", 0.3333, 0.5, 0.1667], ["Ga", 0.5, 0.8333, 0.1667], ["Ga", 0.5, 0.3333, 0.1667], ["Ga", 0.6667, 0.6667, 0.1667], ["Ga", 0.8333, 1.0, 0.1667], ["Ga", 0.6667, 0.1667, 0.1667], ["Ga", 0.8333, 0.5, 0.1667], ["Ga", 0.0, 0.8333, 0.1667], ["Ga", 1.0, 0.3333, 0.1667], ["N", 0.0, 0.5, 0.1804], ["N", 0.1667, 0.8333, 0.1804], ["N", 0.0, 0.0, 0.1804], ["N", 0.1667, 0.3333, 0.1804], ["N", 0.3333, 0.6667, 0.1804], ["N", 0.3333, 0.1667, 0.1804], ["N", 0.5, 0.5, 0.1804], ["N", 0.6667, 0.8333, 0.1804], ["N", 0.5, 0.0, 0.1804], ["N", 0.6667, 0.3333, 0.1804], ["N", 0.8333, 0.6667, 0.1804], ["N", 0.8333, 0.1667, 0.1804], ["Ga", 0.0, 0.5, 0.2222], ["Ga", 0.1667, 0.8333, 0.2222], ["Ga", 0.0, 0.0, 0.2222], ["Ga", 0.1667, 0.3333, 0.2222], ["Ga", 0.3333, 0.6667, 0.2222], ["Ga", 0.3333, 0.1667, 0.2222], ["Ga", 0.5, 0.5, 0.2222], ["Ga", 0.6667, 0.8333, 0.2222], ["Ga", 0.5, 0.0, 0.2222], ["Ga", 0.6667, 0.3333, 0.2222], ["Ga", 0.8333, 0.6667, 0.2222], ["Ga", 0.8333, 0.1667, 0.2222], ["N", 0.1667, 0.6667, 0.2359], ["N", 0.3333, 1.0, 0.2359], ["N", 0.1667, 0.1667, 0.2359], ["N", 0.3333, 0.5, 0.2359], ["N", 0.5, 0.8333, 0.2359], ["N", 0.5, 0.3333, 0.2359], ["N", 0.6667, 0.6667, 0.2359], ["N", 0.8333, 1.0, 0.2359], ["N", 0.6667, 0.1667, 0.2359], ["N", 0.8333, 0.5, 0.2359], ["N", 0.0, 0.8333, 0.2359], ["N", 1.0, 0.3333, 0.2359], ["H", 0.3333, 1.0, 0.2578], ["H", 0.1667, 0.1667, 0.2578], ["H", 0.3333, 0.5, 0.2578], ["H", 0.5, 0.8333, 0.2578], ["H", 0.6667, 0.6667, 0.2578], ["H", 0.6667, 0.1667, 0.2578], ["H", 0.8333, 0.5, 0.2578], ["H", 0.0, 0.8333, 0.2578], ["H", 1.0, 0.3333, 0.2578], ["O", 0.337, 0.1173, 0.8119], ["La", 0.8293, 0.3617, 0.6757], ["O", 0.4977, 0.6714, 0.7617], ["O", 0.1567, 0.8137, 0.9632], ["La", 0.2964, 0.4965, 0.6696], ["O", 0.457, 0.4751, 0.6378], ["La", 0.1796, 0.1387, 0.6711], ["La", 0.9074, 0.8878, 0.8507], ["O", 0.5487, 0.4053, 0.7642], ["O", 0.0572, 0.7878, 0.838], ["O", 0.1352, 0.0752, 0.8569], ["La", 0.5366, 0.341, 0.7164], ["O", 0.9896, 0.0086, 0.9619], ["O", 0.5379, 0.0517, 0.8396], ["O", 0.3341, 0.4919, 0.8874], ["O", 0.1949, 0.8476, 0.6417], ["La", 0.4741, 0.1543, 0.9283], ["La", 0.0652, 0.2554, 0.87], ["La", 0.6595, 0.0921, 0.73], ["La", 0.5689, 0.8719, 0.8523], ["O", 0.3422, 0.1631, 0.6393], ["O", 0.8383, 0.6486, 0.9588], ["O", 0.0979, 0.8171, 0.7584], ["O", 0.604, 0.9016, 0.6977], ["La", 0.782, 0.9895, 0.925], ["O", 0.8662, 0.199, 0.7006], ["La", 0.9905, 0.364, 0.7405], ["La", 0.2879, 0.9749, 0.8535], ["O", 0.7034, 0.2097, 0.9039], ["O", 0.7634, 0.9765, 0.7539], ["La", 0.8671, 0.3899, 0.9286], ["Mg", 0.0224, 0.8034, 0.7966], ["O", 0.5612, 0.1741, 0.6899], ["La", 0.6675, 0.6001, 0.6567], ["La", 0.0263, 0.9996, 0.7454], ["O", 0.0067, 0.9752, 0.7993], ["O", 0.8426, 0.2088, 0.6396], ["O", 0.0619, 0.4703, 0.8517], ["O", 0.787, 0.233, 0.7808], ["O", 0.4805, 0.4882, 0.9629], ["Mg", 0.5184, 0.1874, 0.6507], ["Mg", 0.7876, 0.6363, 0.8941], ["O", 0.0672, 0.3937, 0.9156], ["O", 0.8091, 0.7483, 0.7545], ["La", 0.314, 0.4106, 0.7479], ["O", 0.6582, 0.3342, 0.96], ["O", 0.6553, 0.3493, 0.838], ["Mg", 0.6515, 0.5014, 0.9488], ["Mg", 0.5906, 0.8637, 0.7772], ["O", 0.3239, 0.7382, 0.8482], ["La", 0.2434, 0.5301, 0.8167], ["O", 0.0007, 0.5566, 0.7021], ["O", 0.4838, 0.9581, 0.7673], ["O", 0.8599, 0.8327, 0.9021], ["Mg", 0.1766, 0.1392, 0.8162], ["La", 0.8199, 0.0208, 0.6657], ["Mg", 0.6193, 0.2059, 0.8665], ["O", 0.1686, 0.5488, 0.7702], ["La", 0.6464, 0.6159, 0.7962], ["O", 0.2659, 0.8774, 0.9073], ["La", 0.0379, 0.7647, 0.6781], ["O", 0.7548, 0.5907, 0.701], ["O", 0.5337, 0.0354, 0.6355], ["O", 0.6657, 0.8111, 0.6411], ["O", 0.3211, 0.6679, 0.6392], ["O", 0.1891, 0.4335, 0.7138], ["La", 0.6551, 0.743, 0.7226], ["Mg", 0.3188, 0.8292, 0.9446], ["O", 0.2791, 0.2076, 0.7193], ["O", 0.4835, 0.9929, 0.9597], ["O", 0.2592, 0.8457, 0.7024], ["O", 0.8835, 0.2053, 0.96], ["La", 0.4804, 0.6332, 0.926], ["O", 0.9979, 0.9981, 0.64], ["O", 0.1534, 0.3081, 0.642], ["O", 0.4434, 0.1911, 0.8816], ["O", 0.9343, 0.5814, 0.8957], ["O", 0.67, 0.3682, 0.6391], ["O", 0.577, 0.8419, 0.9012], ["O", 0.9754, 0.9437, 0.6975], ["La", 0.0554, 0.8877, 0.9296], ["O", 0.8833, 0.658, 0.6382], ["O", 0.0704, 0.2222, 0.7609], ["O", 0.6813, 0.8504, 0.8122], ["La", 0.8817, 0.1131, 0.7994], ["O", 0.439, 0.5074, 0.8221], ["La", 0.8878, 0.5345, 0.84], ["La", 0.8727, 0.5871, 0.744], ["La", 0.1343, 0.2584, 0.9456], ["O", 0.6593, 0.8238, 0.959], ["O", 0.7526, 0.3479, 0.7288], ["La", 0.1834, 0.6221, 0.8876], ["O", 0.3176, 0.6585, 0.958], ["O", 0.3021, 0.1629, 0.9585], ["O", 0.1248, 0.2836, 0.821], ["O", 0.7328, 0.6318, 0.8532], ["O", 0.476, 0.5205, 0.702], ["O", 0.8635, 0.6046, 0.7956], ["O", 0.8482, 0.0674, 0.8557], ["La", 0.2732, 0.7769, 0.7473], ["La", 0.4119, 0.8701, 0.667], ["O", 0.6074, 0.5055, 0.9093], ["La", 0.5592, 0.2015, 0.797], ["La", 0.4885, 0.4202, 0.8637], ["O", 0.0534, 0.122, 0.9115]]}, "definitions": "The barrier for holes is the channel's valence edge less the insulator's, and that for electrons is the insulator's conduction edge less the channel's. By our own rule, the glass's valence edge passes over one filled level for every 20 anions, which in oxides usually puts it 0.2 to 0.7 eV under the highest, and with nitrogen can put it further. Its conduction edge passes over up to as many empty levels that are spread over fewer than ten atoms.", "run_times": ["r²SCAN and HSE06 on the channel's crystal (4 atoms): 11 s on 16 vCPUs (Intel Xeon).", "melt, quench and vibrations of the glass with PET-MAD, 6 runs (96 atoms): 672 to 782 s each on 4 vCPUs (Intel Xeon).", "r²SCAN relaxation of the glass in the DFT code, 6 runs (96 atoms): 94 to 1,003 s each on 16 vCPUs (AMD EPYC).", "levels of the glass in the DFT code, once with HSE06 and twice with dielectric-dependent PBE0, 6 runs (96 atoms): 298 to 543 s each on 16 vCPUs (AMD EPYC, Intel Xeon).", "melt and quench of the insulator on the channel with PET-MAD, 10 runs (273 atoms): 1,064 to 3,438 s each on 16 vCPUs (AMD EPYC).", "r²SCAN relaxation of the stack in the DFT code, 10 runs (363 atoms): 436 to 802 s each on 16 vCPUs (AMD EPYC, Intel Xeon)."]}